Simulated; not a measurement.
{"formula": "BaLa2MnSe5", "space_group": "I4/mcm", "property": "refractive index and optical absorption", "method": {"name": "r²SCAN+rVV10 by independent particles, moved to HSE06's gap, without excitons, local fields, phonons or spin–orbit coupling", "program": "dft", "known_error": "We have no test on magnets, and in our tests on 54 other crystals with direct gaps over 1.2 eV, it missed the refractive index measured below the gap by 3% on average."}, "notes": ["In a magnet one shift for all transitions is crude, and those within an ion's own shell, which colour many such crystals, are missing. r²SCAN+rVV10 misplaces the f levels of La, so the transitions from or to them are unreliable.", "The onsets share the error of HSE06's gap. In our tests on eight chalcogenides of divalent manganese, HSE06 missed the measured gap by 0.3 eV on average, and was about 1 eV too narrow in the one oxide.", "Coordinates of k are in the reciprocal axes of the conventional cell.", "The remaining notes are on the crystal's structure and ground state.", "Without a U, the gap in r²SCAN+rVV10 of a compound with moments on an open d shell can be several times too narrow.", "r²SCAN+rVV10 can choose the wrong magnetic order, or give one to a crystal that really has none."], "caution": "Some of these results are doubtful; see the notes after them.", "values": {"refractive_index_at_long_wavelengths": 2.71, "electronic_permittivity": 7.33, "refractive_index_at_589_nm": 3.07, "refractive_index_at_589_nm_by_polarisation": {"across c": 3.06, "along c": 3.08}, "birefringence_at_long_wavelengths": 0.005, "birefringence_at_589_nm": 0.023, "abbe_number": null, "onset_of_direct_absorption_at_1_per_μm_eV": 2.15, "onset_above_band_gap_eV": 0.49, "onset_of_direct_absorption_at_10_per_μm_eV": 2.83, "direct_absorption_at_589_nm_per_μm": 0.79, "efficiency_of_an_ideal_solar_cell_0.5_μm_thick_by_direct_absorption_percent": 15.7}, "structure": {"cell": {"a": 8.274, "c": 14.383}, "sites": [["Ba", "4a", 0, 0, 0.25], ["La", "8h", 0.1591, 0.6591, 0], ["Mn", "4b", 0, 0.5, 0.25], ["Se", "4c", 0, 0, 0], ["Se", "16l", 0.1545, 0.6545, 0.3642]], "relaxed_in": "r²SCAN+rVV10", "starting_structure": "a guess, made by putting other elements into another crystal's structure, and relaxing or resizing it with learned potentials"}, "ground_state": {"method": "r²SCAN+rVV10", "program": "dft", "energy_above_hull_meV_per_atom": 0, "magnetic_order": "antiferromagnetic"}, "notes_on_the_results": {"notes": ["Every transition is moved up by 0.35 eV, which makes the least direct gap 1.66 eV, as in HSE06. That is also its band gap.", "The transition across r²SCAN+rVV10's least direct gap, at the zone-boundary point k = (0, 0, 1), is forbidden or nearly so: its Kane energy 2|p|²/m is under 0.01 eV. The first transition at that point whose mean Kane energy is 1 eV or more lies 1.66 eV higher.", "Direct absorption that is under 1 per μm, but can still matter in a thick piece, begins at the least direct gap of 1.66 eV.", "Some polarisation reaches 1 per μm at 2.08 eV, and at 2.26 eV all of them do, a spread of 0.18 eV. By axis, it is first reached at 2.08 eV across c and 2.26 eV along c.", "Up to 9 eV, the mean ε₂, smoothed, has a peak of 10 at 5.3 eV.", "Light of 589 nm lies above the direct gap, so the index there is the real part of a complex one, which we haven't tested and which can change fast with the wavelength. The mean index rises by 0.2294 from 656 to 486 nm, for an Abbe number of 9.0, which doesn't count, since the crystal absorbs at or near those wavelengths.", "Sunlight (AM1.5G) offers 23.6 mA/cm² above the band gap of 1.66 eV, of which a film 500 nm thick on a mirror, with no reflection at its front, absorbs 12.7. With only the radiative loss of a perfect absorber with that gap, a film's efficiency would be 15.7%."]}, "run_times": {"this_property": ["HSE06 single point with band energies (18 atoms, 16 k-points, bands at 2 k-points, spin-polarised): 1.8 min on 16 vCPUs (AMD EPYC).", "PBEsol+U single point (18 atoms, 9 k-points, spin-polarised): 18 s on 4 vCPUs (AMD EPYC).", "HSE06 single point (18 atoms, 16 k-points, spin-polarised): 4.1 min on 16 vCPUs (AMD EPYC).", "r²SCAN+rVV10 single point with independent-particle optics, 2 runs (18 atoms, 75 k-points, spin-polarised): 71 s (1 k-point for the optics, 96 empty bands) and 16 min (156 empty bands) on 16 vCPUs (AMD EPYC).", "Together these used 6.1 vCPU-hours."]}}